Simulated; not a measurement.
{"formula": "V2Fe3Zn", "space_group": "P4/mmm", "property": "magnetic moments under pressure", "method": {"name": "r²SCAN, from cells of slightly less and more volume with the shape and atoms relaxed, at 0 K", "program": "dft", "known_error": "In our tests of r²SCAN on three strongly magnetic metals, the net moment's fall with pressure was within 12% of the measured one in two of them, but three times too small in YFe₂, and in 29 crystals whose d ln m/d ln V was 1 or more, another meta-GGA found no magnetic order in half, and typically differed by a factor of two in the rest."}, "notes": ["r²SCAN can give V, Cr or Mn moments that are too large, or that the real metal lacks, and may then make it far too soft. In one test, on ten metals in which a third or more of the atoms were of those elements and had at least 1 μB, three bulk moduli were 24 to 43% below the measured ones, and the rest within 18%.", "The remaining notes are on the crystal's structure and ground state.", "r²SCAN puts the magnetic metals Cr, Fe and Co too low in energy beside many of their compounds, so one that has been made can seem unstable, most of all where that element is among its competing phases.", "r²SCAN can give a metal moments that are too large, or that the real one lacks, and can choose the wrong order."], "values": {"log_moment_slope_with_log_volume": 1.94, "hydrostatic_bulk_modulus_GPa": 132}, "structure": {"cell": {"a": 2.98, "c": 8.419}, "sites": [["V", "2g", 0, 0, 0.1729], ["Fe", "1c", 0.5, 0.5, 0], ["Fe", "2h", 0.5, 0.5, 0.3274], ["Zn", "1b", 0, 0, 0.5]], "relaxed_in": "r²SCAN", "starting_structure": "a calculated one from the Alexandria database"}, "ground_state": {"method": "r²SCAN", "program": "dft", "energy_above_hull_meV_per_atom": 113, "magnetic_order": "antiferromagnetic"}, "notes_on_the_results": {"notes": ["With 2% less and more volume (steps of 0.02 in ln V), and the shape and atoms relaxed, in the same magnetic order, the pressure changes by +2.74 and −2.53 GPa, which is a bulk modulus of 132 GPa. Each 1% of volume changes a by 0.36% and c by 0.29%.", "The integral of the spin density's size, which is 1.77 μB per atom, changes by −4.02% when squeezed and by +3.76% when stretched, so d ln m/d ln V is 1.94."]}, "run_times": {"this_property": ["r²SCAN relaxation in a fixed cell, 5 runs (12 atoms, 576 k-points, spin-polarised): from 10 s (1 step) to 27 s (4 steps) on 16 vCPUs, summing to 85 s."]}}